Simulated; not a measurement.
{"formula": "NaCaSiO3(OH)", "space_group": "P2_1", "property": "band gap under pressure", "method": {"name": "r²SCAN, from cells of slightly less and more volume with the shape and atoms relaxed, at 0 K", "program": "dft", "known_error": "In our tests of r²SCAN on nine mostly stiff crystals without moments, the gap's dE/d ln V was on average 1.0 eV from the measured one and its dE/dP 7 meV per GPa, though a soft crystal's error per GPa can be many times that."}, "notes": ["The remaining notes are on the crystal's structure and ground state.", "The gap in r²SCAN is typically 20 to 30% too narrow, by our tests."], "values": {"gap_slope_with_pressure_meV_per_GPa": 67.5, "gap_slope_with_log_volume_eV": -5.9, "least_direct_gap_slope_with_log_volume_eV": -5.9, "hydrostatic_bulk_modulus_GPa": 87.4}, "structure": {"cell": {"a": 5.4, "b": 7.033, "c": 5.453, "beta": 116.46}, "sites": [["Na", "2a", 0.1376, 0, 0.2572], ["Ca", "2a", 0.504, 0.2516, -0.007], ["H", "2a", 0.4603, 0.268, 0.4639], ["Si", "2a", 0.1566, 0.5116, 0.3737], ["O", "2a", 0.1755, 0.0024, 0.802], ["O", "2a", 0.2651, 0.5047, 0.7032], ["O", "2a", 0.2885, 0.6928, 0.2884], ["O", "2a", 0.2888, 0.315, 0.2948]], "relaxed_in": "r²SCAN", "starting_structure": "a measured one from the Crystallography Open Database"}, "ground_state": {"method": "r²SCAN", "program": "dft", "energy_above_hull_meV_per_atom": 0, "band_gap_eV": 5.24, "magnetic_order": "none"}, "notes_on_the_results": {"notes": ["With 2% less and more volume (steps of 0.02 in ln V), and the shape and atoms relaxed, the pressure changes by +1.83 and −1.67 GPa, which is a bulk modulus of 87.4 GPa. Each 1% of volume changes a by 0.36%, b by 0.31% and c by 0.38%, and the angles too.", "The r²SCAN gap changes by +118 meV when squeezed and by −118 meV when stretched, so dE/d ln V is −5.90 eV and dE/dP is 67.5 meV per GPa.", "The gap stays direct, so the least direct gap has nearly the same slope."]}, "run_times": {"this_property": ["r²SCAN relaxation in a fixed cell, 7 runs (16 atoms, 192 k-points): from 16 s (2 steps) to 34 s (6 steps) on 16 vCPUs (AMD EPYC), summing to 3.1 min.", "r²SCAN single point with band energies (16 atoms, 48 k-points, bands at 70 k-points): 11 s on 16 vCPUs (AMD EPYC).", "r²SCAN single point with band energies, 2 runs (16 atoms, 48 k-points, bands at 58 k-points): 26 to 27 s each on 4 vCPUs (AMD EPYC).", "Together these used 56 vCPU-minutes."]}}